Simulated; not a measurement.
{"formula": "Ru2HfSb", "space_group": "P4/mmm", "property": "plasma frequency and Fermi velocity", "method": {"name": "r²SCAN", "program": "The DFT code and BoltzTraP2 26.3.1", "known_error": "In our tests on 28 metals, its plasma frequencies missed the measured ones by 13% in the median and were mostly too high, most of all in the magnets Fe and FeSn, at 1.7 and 2.6 times the measured."}, "notes": ["BoltzTraP2 interpolated the bands from 684 irreducible k-points. The sums over the Fermi surface are at 300 K, without spin–orbit coupling. The plasma frequency is Drude's, unscreened. All electrons are taken to have one mean free path λ, which isn't calculated. Correlations that make electrons heavier are left out."], "caution": "The crystal's structure or ground state is in some doubt; see the notes after the results.", "values": {"plasma_frequency_eV": 3.78, "rms_fermi_velocity_1e5_m_per_s": 5.03, "resistivity_times_mean_free_path_1e-16_ohm_m2": 19.8, "lowest_plasma_frequency_eV": 2.75, "highest_plasma_frequency_eV": 5.27, "resistivity_times_mean_free_path_along_best_axis_1e-16_ohm_m2": 10.2, "resistivity_times_mean_free_path_along_worst_axis_1e-16_ohm_m2": 36.9}, "structure": {"cell": {"a": 4.37, "c": 3.48}, "sites": [["Ru", "2e", 0, 0.5, 0.5], ["Hf", "1a", 0, 0, 0], ["Sb", "1c", 0.5, 0.5, 0]], "relaxed_in": "r²SCAN", "starting_structure": "a calculated one from the Alexandria database"}, "ground_state": {"method": "r²SCAN", "program": "dft", "energy_above_hull_meV_per_atom": 105, "magnetic_order": "none"}, "notes_on_the_results": {"notes": ["The plasma frequency is 2.75 eV in the ab plane and 5.27 along c, with a root mean square of 3.78. On their own k-mesh, these sums have 0.36 states per eV and atom at the Fermi level.", "The resistivity times λ is 36.9 × 10⁻¹⁶ Ω m² in the ab plane and 10.2 along c, with a harmonic mean of 19.8.", "The remaining notes are on the crystal's structure and ground state.", "Another structure of this formula, one built by analogy with a form of HfTc₂Sb, in space group I4/mmm, lies 8 meV per atom below the crystal."]}, "run_times": {"this_property": ["r²SCAN single point with band energies, 5 runs (4 atoms, 686 k-points): from 5 s (bands at 120 k-points) to 15 s (bands at 294 k-points) on 4 vCPUs (AMD EPYC), summing to 58 s.", "BoltzTraP2, band interpolation and Boltzmann transport, 3 runs (4 atoms, 4 bands): from 5 s (120 irreducible k-points) to 6 s (684 irreducible k-points) on 4 vCPUs (Intel Xeon), summing to 16 s.", "Together these used 4.9 vCPU-minutes."]}}